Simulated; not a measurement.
{"formula": "ScCoCuAl", "space_group": "F-43m", "property": "optical response and colour of a metal", "method": {"name": "r²SCAN", "program": "dft", "known_error": "In our tests on 21 metals, its reflectance near 633 nm missed the measured one by 4 percentage points in the median, but by 19 to 28 in copper, TiN and AuAl₂, and in an earlier test by 38 in VN."}, "notes": ["The spectrum is that of independent particles, without local fields or spin–orbit coupling. The free electrons' damping isn't calculated, but taken as 0.1 eV. The transitions between bands are smeared by 0.1 eV, and their lifetimes, which would smooth peaks and dips, are left out.", "A reflectance is a flat surface's at normal incidence, and the colour is that of its mirror reflection in daylight. They and ε are means over polarisations. The film is free-standing and has that mean ε, and the sunlight is AM1.5G. The sphere is far smaller than the wavelength, and a value for a range is a mean over photon energy. The dip is the lowest clear local minimum from 390 to 750 nm, and its place is only rough.", "The lowest plasmon is taken as the first energy at which ε₁ rises through zero with an ε₂ under 2, or under 5 if that zero is sharp. The strongest peak of energy loss can lie far higher. Over 8 eV ε₁ often grazes zero, so the plasmon can be many eV wide, and another zero could have counted. Its energy hasn't been tested against measurement.", "The remaining notes are on the crystal's structure and ground state.", "r²SCAN puts the magnetic metals Cr, Fe and Co too low in energy beside many of their compounds, so one that has been made can seem unstable, most of all where that element is among its competing phases.", "r²SCAN can give a metal moments that are too large, or that the real one lacks, and can choose the wrong order."], "caution": "Some of these results are doubtful; see the notes after them.", "values": {"unscreened_plasma_energy_of_free_electrons_eV": 4.14, "lowest_plasmon_eV": 14.95, "interband_onset_eV": null, "reflectance_percent": {"450 nm": 41, "550 nm": 48, "633 nm": 55, "650 nm": 54}, "permittivity_at_633_nm": {"ε1": -2.3, "ε2": 16}, "dip_in_reflectance": {"wavelength_nm": 710, "reflectance_percent": 51}, "interband_ε2": {"0.5 eV": 35, "0.75 eV": 64, "1 eV": 32, "1.25 eV": 23, "1.5 eV": 17, "2 eV": 15, "3 eV": 9.3, "5 eV": 11}, "plasmonic_quality_−ε1/ε2_at_633_nm": 0.14, "colour_CIELAB": {"L*": 75, "a*": 6, "b*": 9, "C*": 11}, "sunlight_absorbed_by_an_opaque_piece_percent": 44, "daylight_through_a_10_nm_film_percent": 35, "width_of_hyperbolic_range_eV": null, "absorption_of_a_small_sphere_in_water_um2_per_um3": {"400 to 700 nm": 20, "700 to 1350 nm": 6.7}, "mean_interband_ε2_from_800_to_2500_nm": 35}, "structure": {"cell": {"a": 6.119}, "sites": [["Sc", "4a", 0, 0, 0], ["Co", "4c", 0.25, 0.25, 0.25], ["Cu", "4d", 0.75, 0.75, 0.75], ["Al", "4b", 0.5, 0.5, 0.5]], "relaxed_in": "r²SCAN", "starting_structure": "a calculated one from the Open Quantum Materials Database"}, "ground_state": {"method": "r²SCAN", "program": "dft", "energy_above_hull_meV_per_atom": 29, "magnetic_order": "antiferromagnetic"}, "notes_on_the_results": {"notes": ["The mean ε₁ first rises through zero at 0.60 eV, but with an ε₂ of 53 that is too damped to count as a plasmon. The lowest zero that is sharp, or has little loss, is the plasmon at 14.95 eV.", "Up to 8 eV, the mean ε₂ of the transitions between bands has local peaks of 65 at 0.8 eV and 13 at 4.5 eV. It is already over 1 at 0.3 eV, the lowest energy that is looked at, so no onset is given. A clear window, in which it stays under 1 just above the plasmon, is looked for only where the plasmon lies under 5 eV.", "At 633 nm, by axis, ε is −5.4 + 14i along a, −5.4 + 14i along b and 3.9 + 20i along c. Depending on the polarisation, the reflectance runs from 51 to 57%, a contrast of 6 points.", "Between 0.5 and 5 eV, a small sphere of it in water absorbs with its most prominent peak at 2.33 eV, where its cross-section for each volume is 24 μm² per μm³ and ε is −0.43 + 8.6i for the polarisation that absorbs most. By 5 eV that cross-section has risen further, to 46. The sphere's plasmon needs ε₁ near −3.5 and a small ε₂.", "From 1.59 eV to 2.07 eV, ε₁ is negative for one polarisation and positive for another, and that is the widest of several such stretches. But to count as hyperbolic it has to be larger in size than ε₂ in both, and no such range is 0.05 eV wide. Within that stretch it comes nearest at 1.89 eV, where ε is −4.6 + 16i along a and 5.1 + 19i along c.", "r²SCAN puts the filled d bands of Cu too high, so any transitions from them begin too low, in a true metal by some tenths of an eV. These are the figures of the magnetic order that is given, and can change much with that order. The plasma energy and colour can be far off if the moments are false. Its magnetic order, with its orbitals, has less symmetry than the structure, and so adds to any difference between polarisations. Domains, or warmth, would average that part out.", "The order of its spins splits polarisations that the structure makes alike, so its contrast between polarisations and any hyperbolic range may owe something to that order, and aren't given as values."]}, "run_times": {"this_property": ["r²SCAN single point with independent-particle optics (8 atoms, 2,048 k-points, 108 bands, k·p interpolation between the k-points, spin-polarised): 2.2 min on 16 vCPUs (AMD EPYC)."]}}